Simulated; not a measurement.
{"fragment": "AlH(N(CH3)2)2", "formula": "AlC4H13N2", "face": "Ni₂Al₃(10-11)", "about": "Part of a network of reactions for the thermal atomic layer deposition of Ni2Al3 on itself. The slab was cut from the crystal at rev-vdW-DF2's lattice (a = 4.023, c = 4.895 Å), and is 8.5 Å thick, with its lowest 56% of atoms held and Al outermost. In rev-vdW-DF2 it had the lowest surface energy of 27 endings of 9 low-index faces that aren't polar, each in its smallest cell, at chemical potentials midway between those of the film's equilibria with its two neighbouring solids. In rev-vdW-DF2's tests of this slab with Cl, CO and an adatom, a finer k-mesh than the energies' moved an energy of adsorption by up to 0.01 eV (0.9%), a wider cell (where the site was the same) by 0.01 eV (0.9%), and more held layers by 0.04 eV (2.9%), where the percentages are of those energies' mean size.", "method": "Plane-wave PAW DFT. rev-vdW-DF2 made the structures and vibrations, from starts that learned potentials proposed, and r²SCAN+rVV10, optB88-vdW and RPBE are single points on those structures. optB88-vdW is close kin to rev-vdW-DF2, so their agreement shows little, and RPBE has no dispersion, so it binds large fragments too weakly. A star marks what is adsorbed. Each fragment is alone in its cell on a clean face, where a film that grows is crowded and rough. Energies are electronic, with no zero-point energy unless they say so. The slab is Al60Ni30, with its lowest 50 atoms held, in a cell of 1.21 nm² by 25 Å, with a dipole correction. Its k-mesh is 2×2 shifted for structures and 3×3 for energies, which are extrapolated from a Gaussian smearing of 0.2 eV. Each energy had a search for lower electronic states. rev-vdW-DF2's also tested for a magnet, and the other methods have spin only where it found one. Free molecules and solids were relaxed in rev-vdW-DF2 too, in cells and meshes of their own, and each method has one cutoff for them and the slab. Atoms count as bonded within 1.22 times the sum of their covalent radii plus 0.1 Å, and hollows of different stacking aren't told apart. Wavenumbers are with the slab held still, so by the reduced mass the stretch of a bond to one of its atoms is too low, by up to about half where that atom is much the lighter.", "search": "The learned potential PET-MAD relaxed 112 starts, which were made by docking it at random sites. It then tried 96 changes to the lowest. Another learned potential relaxed 144 more starts. DFT relaxed 4 of the proposed structures.", "known_errors": ["Against 9 binding energies of H, O and small molecules on Ru, Rh and Ir, derived from measurements, the mean absolute error was 0.33 eV (29% of the mean size) in rev-vdW-DF2, 0.49 (43%) in r²SCAN+rVV10, 0.33 (29%) in optB88-vdW and 0.29 (25%) in RPBE. In rev-vdW-DF2, all of them were too strong. RPBE's error is mostly that of NH₃ and two alkanes, which it binds too weakly or not at all. In rev-vdW-DF2, 7 differences between them of over 0.2 eV (0.61 on average) were 25% off, and 100% had the right sign. So rev-vdW-DF2 missed our pass mark (0.2 eV and 25%, with differences under 50% off and 85% right in sign). Trends between faces are barely tested. No measured case had a halogen, a precursor or a large ligand, or was on Mo or a compound.", "In all 26 whole reactions that were checked against tabulated enthalpies (of metal halides, carbonyls and RuO₄), all four methods put the way from the gaseous precursor to the film too far uphill, by a mean 1.6 to 1.9 eV a molecule (47% to 57% of the mean size). Their spread doesn't show this error, and how it's shared among the steps is unknown.", "A random 75 early fragments were searched again, about three times as hard and from another seed. In rev-vdW-DF2 that found a state over 0.1 eV lower (3% of a mean formation energy) in 6 of them, by at most 0.8 eV. The larger ones among them had had about 50 to 65 starts on PET-MAD, where later ones have 112."], "first_starts_that_became_something_else_on_PET-MAD": {"Al(N(CH3)2)2* + H*": 7}, "adsorption_energy_eV": {"reaction": "AlH(N(CH3)2)2(g) → AlH(N(CH3)2)2*", "rev-vdW-DF2": -3.22, "r²SCAN+rVV10": -3.44, "optB88-vdW": -3.31, "RPBE": -1.83, "range": "1.61 eV, 55% of their mean size (0.22 eV without RPBE)", "signs": "agree"}, "formation_energy_eV": {"reaction": "Al(solid) + 4 CH4(g) + 2 NH3(g) → AlH(N(CH3)2)2* + 4.5 H2(g)", "rev-vdW-DF2": 0.43, "r²SCAN+rVV10": 0.79, "optB88-vdW": 0.07, "RPBE": 2.73, "range": "2.66 eV, 265% of their mean size (0.72 eV without RPBE)", "signs": "agree"}, "desorption": {"about": "Whole, by detailed balance with an ideal gas, assuming that every collision sticks with no barrier, on 15 sites a nm². It may react sooner. The adsorbate's atoms vibrate harmonically on a rigid slab, with imaginary modes and those under 50 cm⁻¹ raised to that, which understates the entropy of what is loosely bound.", "°C": [200, 300, 400], "rev-vdW-DF2_zero_point_change_on_adsorbing_eV": 0.05, "free_energy_of_adsorption_at_10_Pa_eV": {"rev-vdW-DF2": [-1.65, -1.33, -1.01], "r²SCAN+rVV10": [-1.86, -1.54, -1.23], "optB88-vdW": [-1.73, -1.41, -1.1], "RPBE": [-0.26, 0.06, 0.38]}, "log10_rate_constant_per_s": {"rev-vdW-DF2": [-13.7, -7.9, -3.8], "r²SCAN+rVV10": [-15.9, -9.7, -5.4], "optB88-vdW": [-14.6, -8.6, -4.4], "RPBE": [1.1, 4.4, 6.6], "range": [17.0, 14.1, 12.0], "range_without_RPBE": [2.2, 1.8, 1.6]}}, "in_rev-vdW-DF2": {"bonded": "Al to 3 Al; N to 1 Al (×2)", "bonds_to_the_slab_Å": {"Al1–Al(s)": [2.56, 3.14, 3.14], "N6–Al(s)": [2.02], "N15–Al(s)": [2.02]}, "own_bonds_Å": {"Al1–N6": 2.0, "C2–N6": 1.48, "N6–C7": 1.49, "Al1–N15": 2.01, "C11–N15": 1.49, "N15–C16": 1.48, "Al1–H20": 1.61}, "bader_charge_e": "not given, as its basins were doubtful", "work_function_eV": {"clean": 3.87, "with_it": 3.53}, "largest_move_of_a_slab_atom_Å": 0.4, "wavenumbers_cm-1": "75 97 98 139 171 191 205 214 225 239 247 250 269 274 296 329 334 433 457 472 503 579 675 875 878 1009 1010 1072 1074 1081 1085 1137 1138 1194 1195 1376 1378 1403 1406 1411 1424 1427 1431 1433 1442 1443 1449 1768 2887 2887 2890 2892 2941 2943 2949 2950 2965 2966 3000 3011", "poses_and_their_eV_above_it_on_the_structures_mesh": [["Al to 3 Al; N to 1 Al (×2)", 0.0], ["Al to 3 Al; N to 1 Al (×2)", 0.19], ["Al to 4 Al and 1 Ni; N to 1 Al (×2); H to 1 Al", 0.24], ["Al to 4 Al; N to 1 Al (×2); H to 1 Al", 0.41]], "structure_Å": "Al1 0.00 0.00 2.43; C2 -2.69 -1.05 3.04; H3 -3.78 -0.90 3.03; H4 -2.34 -1.03 4.09; H5 -2.49 -2.04 2.61; N6 -2.00 0.01 2.27; C7 -2.40 1.31 2.86; H8 -3.48 1.49 2.69; H9 -2.20 1.32 3.94; H10 -1.83 2.13 2.40; C11 2.30 -1.48 2.85; H12 2.21 -1.29 3.94; H13 2.97 -2.34 2.69; H14 2.75 -0.59 2.39; N15 0.96 -1.75 2.26; C16 0.37 -2.86 3.04; H17 0.22 -2.55 4.09; H18 -0.60 -3.17 2.61; H19 1.02 -3.75 3.03; H20 0.23 0.39 3.97; Al(s) 1.05 -2.02 0.27; Al(s) -2.28 -0.03 0.27; Al(s) 0.56 0.95 0.12"}, "run_times": ["a search for a fragment's poses with the learned potential PET-MAD (110 atoms): 743 s on 16 vCPUs (AMD EPYC).", "relaxations with a learned potential, and not DFT (110 atoms): 21 s on one shared H100.", "rev-vdW-DF2 relaxation of a slab, 5 runs (90 to 110 atoms): 31 to 106 s each on 16 vCPUs (AMD EPYC, Intel Xeon).", "rev-vdW-DF2 single point on a slab, with a search for lower electronic states, 3 runs (90 to 110 atoms): 43 to 650 s each on 16 vCPUs (AMD EPYC, Intel Xeon).", "r²SCAN+rVV10 single point on a slab, with a search for lower electronic states, 2 runs (90 to 110 atoms): 130 to 135 s each on 16 vCPUs (AMD EPYC).", "optB88-vdW single point on a slab, with a search for lower electronic states, 2 runs (90 to 110 atoms): 32 to 65 s each on 16 vCPUs (AMD EPYC, Intel Xeon).", "RPBE single point on a slab, with a search for lower electronic states, 2 runs (90 to 110 atoms): 42 to 56 s each on 16 vCPUs (AMD EPYC, Intel Xeon).", "rev-vdW-DF2 force constants of an adsorbate by finite differences in the DFT code, 4 runs (110 atoms): 586 to 983 s each on 16 vCPUs (Intel Xeon)."]}